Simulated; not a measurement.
{"formula": "SnSe", "space_group": "Cmcm", "property": "self-trapping of a carrier as a small polaron", "of": {"carrier": "electron"}, "method": {"name": "r²SCAN+rVV10 supercell at one k-point, searched from several distortions in PBEsol, with the carrier's self-interaction avoided by taking its energy from an orbital of the distorted, neutral cell and its forces from a run with a twentieth of it", "program": "VASP 6.6.1, with our DFT code for the permittivities", "known_error": "In 34 cases in oxides and halides, of which only three were free holes, it agreed with measurement on whether a carrier traps itself."}, "notes": ["A starting distortion around a single atom was calculated for Sn, and for no other element.", "The values leave out spin–orbit coupling.", "The remaining notes are on the crystal's structure and ground state.", "A real form can lie above another if it is made at high pressure or temperature. DFT can also misrank two forms, as r²SCAN puts rutile above anatase, and hcp Co above bcc."], "caution": "Some of these results are doubtful; see the notes after them.", "values": {"trapping_energy_eV": 0.0}, "structure": {"cell": {"a": 4.249, "b": 11.787, "c": 4.224}, "sites": [["Sn", "4c", 0, 0.1252, 0.25], ["Se", "4c", 0, 0.3547, 0.25]], "relaxed_in": "r²SCAN+rVV10", "starting_structure": "a measured one from the Crystallography Open Database"}, "ground_state": {"method": "r²SCAN+rVV10", "program": "our DFT code", "energy_above_hull_meV_per_atom": 20, "magnetic_order": "none"}, "notes_on_the_results": {"notes": ["By its imaginary polar vibration the perfect crystal would distort at 0 K, and these numbers are for the undistorted form.", "The supercell has 48 atoms, and its images lie 11.8 Å apart. In that cell, at one mean-value k-point, away from Γ, VASP relaxed three starting distortions with PBEsol, in which none bound the electron, and then the likeliest of them with r²SCAN+rVV10. In r²SCAN+rVV10, at that k-point, the undistorted cell's lowest empty orbital is 68% on Sn and 32% on Se, counting only what lies within spheres about the atoms, which would miss much of it if it is s-like.", "No self-trapped electron was found. From the likeliest starting structure it spread too far to count as localised in both functionals, even when the forces that it exerts on the atoms were artificially increased. So the trapping energy is given as 0. A large polaron, wider than the cell, isn't ruled out.", "The remaining notes are on the crystal's structure and ground state.", "The crystal lies 20 meV per atom above another structure of this formula, one from the Materials Project in space group Pnma.", "In r²SCAN+rVV10, a gap as narrow as this crystal's is often half the real one, or less."]}, "run_times": {"this_property": ["Our DFT code, r²SCAN single point, 2 runs (4 atoms): 4 s (120 k-points) and 7 s (420 k-points) on 4 vCPUs (AMD EPYC).", "Our DFT code, r²SCAN single point with band energies, 3 runs (4 atoms, 216 k-points): from 7 s (bands at 203 k-points) to 7 s (bands at 24 k-points) on 4 vCPUs (AMD EPYC), summing to 21 s.", "Our DFT code, r²SCAN DFPT Γ-point phonons, permittivity and Born charges with their ground state (4 atoms, 420 k-points, 990-point k-mesh for the density and further k-points of its own for the field's response): 53 s on 16 vCPUs (AMD EPYC)."]}}